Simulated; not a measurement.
{"formula": "NbVNiIr", "space_group": "Pmmm", "property": "Bader charges", "method": {"name": "r²SCAN, with Bader's analysis of the density", "program": "our DFT code", "known_error": "In our tests on over 100 crystals, our DFT code's and VASP's mean charges of an element differed by 0.01 e in the median, and by about 0.3 e at most, in perchlorates, where our DFT code's match a calculation with all the electrons."}, "notes": ["A Bader charge is not an oxidation state: in a salt it's usually smaller, and in an alloy it also counts how the atoms share the space.", "Our own script averages the atoms' charges, and gives any maximum of the density on a bond between two like atoms of a non-metal or metalloid to those atoms.", "Electrons between the atoms, as in an electride, count as an atom's unless the density has a maximum there.", "The values leave out spin–orbit coupling.", "The remaining notes are on the crystal's structure and ground state.", "r²SCAN can give a metal moments that are too large, or that the real one lacks, and can choose the wrong order."], "values": {"mean_charges_e": {"Nb": 1.06, "V": 0.97, "Ni": -0.51, "Ir": -1.51}, "mean_basin_volumes_Å3": {"Nb": 13.0, "V": 10.0, "Ni": 12.7, "Ir": 19.8}}, "structure": {"cell": {"a": 3.782, "b": 3.811, "c": 3.853}, "sites": [["Nb", "1a", 0, 0, 0], ["V", "1d", 0.5, 0, 0.5], ["Ni", "1f", 0.5, 0.5, 0], ["Ir", "1g", 0, 0.5, 0.5]], "relaxed_in": "r²SCAN", "starting_structure": "a calculated one from the Alexandria database"}, "ground_state": {"method": "r²SCAN", "program": "our DFT code", "energy_above_hull_meV_per_atom": 98, "magnetic_order": "antiferromagnetic"}, "run_times": {"this_property": ["Our DFT code, r²SCAN single point with Bader charges (8 atoms, 2,560 k-points, spin-polarised): 2.3 min on 16 vCPUs (AMD EPYC)."]}}